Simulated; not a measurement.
{"formula": "Pd8SnSi2", "space_group": "C2/m", "property": "plasma frequency and Fermi velocity", "method": {"name": "r²SCAN", "program": "The DFT code and BoltzTraP2 26.3.1", "known_error": "In our tests on 28 metals, its plasma frequencies missed the measured ones by 13% in the median and were mostly too high, most of all in the magnets Fe and FeSn, at 1.7 and 2.6 times the measured."}, "notes": ["BoltzTraP2 interpolated the bands from 7352 irreducible k-points. The sums over the Fermi surface are at 300 K, without spin–orbit coupling. The plasma frequency is Drude's, unscreened. All electrons are taken to have one mean free path λ, which isn't calculated. Correlations that make electrons heavier are left out."], "values": {"plasma_frequency_eV": 5.1, "rms_fermi_velocity_1e5_m_per_s": 6.59, "resistivity_times_mean_free_path_1e-16_ohm_m2": 13.1, "lowest_plasma_frequency_eV": 4.02, "highest_plasma_frequency_eV": 5.74, "resistivity_times_mean_free_path_along_best_axis_1e-16_ohm_m2": 10.7, "resistivity_times_mean_free_path_along_worst_axis_1e-16_ohm_m2": 18.8}, "structure": {"cell": {"a": 14.762, "b": 3.893, "c": 6.228, "beta": 110.69}, "sites": [["Pd", "4i", 0.096, 0, 0.4777], ["Pd", "4i", 0.1777, 0, 0.9548], ["Pd", "4i", 0.3025, 0, 0.6889], ["Pd", "4i", 0.4636, 0, 0.2511], ["Sn", "2a", 0, 0, 0], ["Si", "4i", 0.3113, 0, 0.3101]], "relaxed_in": "r²SCAN", "starting_structure": "a calculated one from the Alexandria database"}, "ground_state": {"method": "r²SCAN", "program": "dft", "energy_above_hull_meV_per_atom": 39, "magnetic_order": "none"}, "notes_on_the_results": {"notes": ["The plasma frequency is 5.74 eV at 2° from c, 5.39 along b and 4.02 at 2° from the normal to the bc plane, with a root mean square of 5.10. On their own k-mesh, these sums have 0.35 states per eV and atom at the Fermi level.", "The resistivity times λ is 10.7 × 10⁻¹⁶ Ω m² at 3° from c, 12.1 along b and 18.8 at 3° from the normal to the bc plane, with a harmonic mean of 13.1."]}, "run_times": {"this_property": ["r²SCAN single point with band energies, 18 runs (11 atoms, 300 k-points): from 13 s (bands at 128 k-points) to 36 s (bands at 919 k-points) on 16 vCPUs (AMD EPYC), summing to 7.8 min.", "BoltzTraP2, band interpolation and Boltzmann transport, 4 runs (11 atoms, 6 bands): from 7 s (128 irreducible k-points) to 45 s (2,684 irreducible k-points) on 4 vCPUs (AMD EPYC), summing to 71 s.", "BoltzTraP2, band interpolation and Boltzmann transport (11 atoms, 6 bands, 7,352 irreducible k-points): 3.6 min on 32 vCPUs (AMD EPYC).", "Together these used 4.1 vCPU-hours."]}}